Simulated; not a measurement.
{"formula": "SrZn2Al4", "space_group": "Cmmm", "property": "Bader charges", "method": {"name": "r²SCAN, with Bader's analysis of the density", "program": "our DFT code", "known_error": "In our tests on over 100 crystals, our DFT code's and VASP's mean charges of an element differed by 0.01 e in the median, and by about 0.3 e at most, in perchlorates, where our DFT code's match a calculation with all the electrons."}, "notes": ["Sites are numbered by element in the order of the structure's list, and are given only where an element's atoms differ by 0.05 e or more.", "A Bader charge is not an oxidation state: in a salt it's usually smaller, and in an alloy it also counts how the atoms share the space.", "Our own script averages the atoms' charges, and gives any maximum of the density on a bond between two like atoms of a non-metal or metalloid to those atoms.", "Electrons between the atoms, as in an electride, count as an atom's unless the density has a maximum there."], "values": {"mean_charges_e": {"Sr": 1.33, "Zn": -1.07, "Al": 0.2}, "charges_of_unlike_sites_e": {"Al1": 0.12, "Al2": 0.28}, "mean_basin_volumes_Å3": {"Sr": 18.8, "Zn": 23.2, "Al": 17.2}}, "structure": {"cell": {"a": 4.142, "b": 15.192, "c": 4.263}, "sites": [["Sr", "2a", 0, 0, 0], ["Zn", "4j", 0, 0.4155, 0.5], ["Al", "4i", 0, 0.312, 0], ["Al", "4j", 0, 0.187, 0.5]], "relaxed_in": "r²SCAN", "starting_structure": "a calculated one from the Alexandria database"}, "ground_state": {"method": "r²SCAN", "program": "our DFT code", "energy_above_hull_meV_per_atom": 43, "magnetic_order": "none"}, "run_times": {"this_property": ["Our DFT code, r²SCAN single point with Bader charges (7 atoms, 672 k-points): 20 s on 4 vCPUs (AMD EPYC)."]}}